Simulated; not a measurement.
{"formula": "Ti2PdN", "space_group": "R3m", "property": "magnetic ground state among collinear orders", "method": {"name": "r²SCAN", "program": "dft", "known_error": "On metals with no moment on V to Ni or in an f shell in our tests, it told rightly whether a magnet has a net moment or is an antiferromagnet in 4 of 7, gave moments to 7 of 18 that have no magnetic order, and made weak magnets' moments several times too large. Its competing phases and elements may have used any of our builds. Put on one zero, their energies agreed within 0.13 meV per atom in nine of ten, but about one magnetic run in fifty ended in another state."}, "notes": ["The moments are spins alone, and a site's is that within a sphere whose radius is about 0.4 of its atom's shortest bond.", "A label such as Ti2 counts that element's sites, in the structure's order."], "caution": "Some of these results are doubtful; see the notes after them.", "values": {"magnetic_order": "ferromagnetic", "kind_of_order_is_decided_in_this_method": false, "net_moment_μB_per_formula_unit": 0.2, "magnetisation_T": 0.047, "site_moments_μB": {"Ti2": 0.09}, "spin_polarisation_at_fermi_level_percent": -19, "list_of_orders": [{"order": "parallel spins", "energy_meV_per_magnetic_atom": 0}, {"order": "no moments", "energy_meV_per_magnetic_atom": 1.7}]}, "structure": {"cell": {"a": 2.965, "c": 19.962}, "sites": [["Ti", "3a", 0, 0, 0], ["Ti", "3a", 0, 0, 0.2165], ["Pd", "3a", 0, 0, 0.4413], ["N", "3a", 0, 0, 0.6096]], "relaxed_in": "r²SCAN", "starting_structure": "a calculated one from the Alexandria database"}, "ground_state": {"method": "r²SCAN", "program": "dft", "energy_above_hull_meV_per_atom": 69}, "notes_on_the_results": {"notes": ["By their coarse meshes of k-points, the list's energies can be several meV off.", "The polarisation is averaged over about 0.1 eV, and is negative since it favours the minority spin.", "Another structure of this formula, one from Alexandria in space group Cmcm, lies 46 meV per atom below the crystal.", "The magnetic order is undecided, since the lowest states are too close to rank with confidence. The values are for one of them. DFT often gives a metal weak moments that the real one lacks, so this one's may not be real.", "This is the lowest state found from five collinear starts. The list's distances and energies, per magnetic atom, are from rougher runs with fewer k-points, on the structure relaxed from parallel spins. With the two compared states relaxed and with the full k-points, the best other state lies 0.5 meV per magnetic atom higher. The atoms that count as magnetic here are half of the Ti."]}}